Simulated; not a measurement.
{"series": "TaH*, on the clean faces of conductors", "what_changes": "the face", "about": "These values are gathered from the members' own records, and the series may have further members that aren't given here. A pair of members is compared in the methods that have both. The methods disagree on it if two put it in opposite orders, each by more than any stated margin, and it's otherwise too close to tell if one is within that margin. Signs are counted likewise. A percentage is null where the mean size is within the margin. Agreement between methods doesn't show that they're right.", "quantities": [{"quantity": "the energy of Ta(solid) + 0.5 H2(g) → TaH*, in eV", "methods_and_checks": ["Plane-wave PAW DFT. rev-vdW-DF2 made the structures and vibrations, from starts that learned potentials proposed, and r²SCAN+rVV10, optB88-vdW and RPBE are single points on those structures. optB88-vdW is close kin to rev-vdW-DF2, so their agreement shows little, and RPBE has no dispersion, so it binds large fragments too weakly. A star marks what is adsorbed. Each fragment is alone in its cell on a clean face, where a film that grows is crowded and rough. Energies are electronic, with no zero-point energy unless they say so. Against 9 binding energies of H, O and small molecules on Ru, Rh and Ir, derived from measurements, the mean absolute error was 0.33 eV (29% of the mean size) in rev-vdW-DF2, 0.49 (43%) in r²SCAN+rVV10, 0.33 (29%) in optB88-vdW and 0.29 (25%) in RPBE. In rev-vdW-DF2, all of them were too strong. RPBE's error is mostly that of NH₃ and two alkanes, which it binds too weakly or not at all. In rev-vdW-DF2, 7 differences between them of over 0.2 eV (0.61 on average) were 25% off, and 100% had the right sign. So rev-vdW-DF2 missed our pass mark (0.2 eV and 25%, with differences under 50% off and 85% right in sign). Trends between faces are barely tested. No measured case had a halogen, a precursor or a large ligand, or was on Mo or a compound. In all 26 whole reactions that were checked against tabulated enthalpies (of metal halides, carbonyls and RuO₄), all four methods put the way from the gaseous precursor to the film too far uphill, by a mean 1.6 to 1.9 eV a molecule (47% to 57% of the mean size). Their spread doesn't show this error, and how it's shared among the steps is unknown."], "members": [{"member": "TaSi₂(10-12)", "note": "It moves an atom of the slab by 1.32 Å, so it doesn't simply lie on the face as that was cut.", "rev-vdW-DF2": 0.32, "r²SCAN+rVV10": 0.21, "optB88-vdW": 0.33, "RPBE": 0.41}, {"member": "ε-TaN(10-11)", "rev-vdW-DF2": 0.47, "r²SCAN+rVV10": 0.53, "optB88-vdW": 0.44, "RPBE": 0.71}], "agreement": {"margin": 0.05, "all methods but RPBE": {"on_each_member's_sign": {"agree": 2, "disagree": 0}, "on_each_pair's_order": {"agree": 1, "disagree": 0}}, "all methods": {"on_each_member's_sign": {"agree": 2, "disagree": 0}, "on_each_pair's_order": {"agree": 1, "disagree": 0}}, "r²SCAN+rVV10 against rev-vdW-DF2": {"on_each_member's_sign": {"agree": 2, "disagree": 0}, "on_each_pair's_order": {"agree": 1, "disagree": 0}, "mean_difference": -0.025, "mean_absolute_difference_as_percent_of_the_mean_size": 21.5, "mean_absolute_difference_in_changes_between_members_as_percent_of_their_mean_size": 113.3}, "optB88-vdW against rev-vdW-DF2": {"on_each_member's_sign": {"agree": 2, "disagree": 0}, "on_each_pair's_order": {"agree": 1, "disagree": 0}, "mean_difference": -0.01, "mean_absolute_difference_as_percent_of_the_mean_size": 5.1, "mean_absolute_difference_in_changes_between_members_as_percent_of_their_mean_size": 26.7}, "RPBE against rev-vdW-DF2": {"on_each_member's_sign": {"agree": 2, "disagree": 0}, "on_each_pair's_order": {"agree": 1, "disagree": 0}, "mean_difference": 0.165, "mean_absolute_difference_as_percent_of_the_mean_size": 41.8, "mean_absolute_difference_in_changes_between_members_as_percent_of_their_mean_size": 100.0}}}]}